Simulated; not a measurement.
{"formula": "SrPbO3", "space_group": "Pnma", "property": "relaxed structure and ground state", "method": {"name": "BEEF-vdW", "program": "VASP 6.6.1", "in_general": "The crystal is relaxed with density functional theory in VASP, a plane-wave PAW code, using BEEF-vdW, a nonlocal van der Waals functional that was trained on molecules, solids and surfaces, with spin. DFT starts from a learned potential's guess (PET-MAD or PET-OMat) where that lies near the starting structure, and from the starting structure too where the guess goes far. A few collinear magnetic orders are tried wherever a moment survives, and the relaxation keeps the starting symmetry unless such an order lowers it. All this is at 0 K, for perfectly ordered crystals, without zero-point energy, spin–orbit coupling or a Hubbard U. VASP gives the energies, forces and stresses, and our own optimiser moves the atoms and the cell, with the stress corrected for the finite cutoff."}, "structure": {"cell": {"a": 6.136, "b": 8.518, "c": 5.984}, "sites": [["Sr", "4c", 0.0507, 0.25, 0.4864], ["Pb", "4a", 0, 0, 0], ["O", "4c", 0.4569, 0.25, 0.6038], ["O", "8d", 0.2036, 0.5549, 0.6998]], "relaxed_in": "BEEF-vdW", "starting_structure": "a measured one from the Crystallography Open Database", "before_relaxation": {"space_group": "Pnma", "cell": {"a": 5.964, "b": 8.32, "c": 5.86}, "sites": [["Sr", "4c", 0.0453, 0.25, 0.4879], ["Pb", "4a", 0, 0, 0], ["O", "4c", 0.4654, 0.25, 0.6129], ["O", "8d", 0.204, 0.553, 0.7046]]}}, "values": {"volume_Å3_per_atom": 15.64, "density_g_per_cm3": 7.28, "formation_energy_eV_per_atom": -1.759, "band_gap_eV": 0.76, "least_direct_gap_eV": 0.81, "magnetic_order": "none"}, "measured": ["Measured at an unlisted temperature: a = 5.964 Å, b = 8.320 Å and c = 5.860 Å (Zeitschrift für Naturforschung B 30, 277, 1975; COD 2002889). The relaxed volume is 7.6% larger. In the measured cell, the relaxed fractional coordinates put every atom within 0.08 Å of its measured place."], "notes_on_the_results": {"notes": ["Relaxed SrPbO₃: space group Pnma, 20 atoms in the primitive cell, 15.64 Å³ per atom, 7.28 g/cm³", "Neighbours: Sr has 8 O at 2.52 to 3.04 Å [1 more O at 3.58 Å]. Pb has 6 O (4 at 2.23 and 2 at 2.24 Å) [PbO₆ octahedron]. O1 has 2 Pb at 2.23 Å (145° apart) and 2 Sr at 2.52 and 2.59 Å. O2 has 2 Pb at 2.23 and 2.24 Å (147° apart) and 3 Sr (1 at 2.54, 1 at 2.82 and 1 at 3.04 Å). The shortest Sr–Pb distance is 3.48 Å.", "Formation energy: −1.759 eV per atom, from fcc Sr (space group Fm-3m), fcc Pb (space group Fm-3m) and O₂ molecules.", "Magnetism: no moments survive from a start with parallel spins.", "Band gap (BEEF-vdW): 0.76 eV, indirect, from the zone-boundary point k = (0.5, 0, 0.5) to Γ. The least direct gap is 0.81 eV, at Γ. Here k is in the reciprocal axes of the conventional cell."]}, "run_times": {"this_calculation": ["VASP, BEEF-vdW single point, 2 runs (20 atoms): 1.7 min (3×3×3 k-mesh, spin-polarised, light settings) and 2.3 min (72 k-points) on 32 vCPUs.", "The learned potential PET-OMat, finite-difference Hessian to precondition DFT's relaxation (20 atoms): 11 s on 4 vCPUs (AMD EPYC).", "VASP, BEEF-vdW relaxation (20 atoms, 36 k-points, 3 steps): 2.1 min on 32 vCPUs (Intel Xeon).", "VASP, BEEF-vdW single point with band energies (20 atoms, 72 k-points, bands at 119 k-points): 7.7 min on 32 vCPUs (AMD EPYC).", "Together these used 7.4 vCPU-hours."]}}